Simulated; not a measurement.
{"formula": "Sr3Al2WO9", "space_group": "P-3m1", "property": "spin–orbit splittings at the band edges", "method": {"name": "r²SCAN with spin–orbit coupling", "program": "dft", "known_error": "In our tests on 11 semiconductors with no atom heavier than tellurium, r²SCAN's split-off energies were typically 5% under the measured ones (in Carrier and Wei, arXiv:cond-mat/0403409), while its gaps are usually too narrow, and its spin splittings have had only one test against measurement (Sakano et al., arXiv:1205.3005)."}, "notes": ["The bands, and so the gap, were made self-consistent with spin–orbit coupling, with no atom moved.", "The crystal has an inversion, which with time reversal keeps every level twofold, so no band's spins are split.", "The remaining notes are on the crystal's structure and ground state.", "The gap in r²SCAN is typically 20 to 30% too narrow, by our tests.", "With spin–orbit coupling a gap in r²SCAN is usually too narrow, so it needn't be nearer the real one than the gap without."], "structure": {"cell": {"a": 5.427, "c": 6.683}, "sites": [["Sr", "1a", 0, 0, 0], ["Sr", "2d", "1/3", "2/3", 0.3144], ["Al", "2d", "1/3", "2/3", 0.8522], ["W", "1b", 0, 0, 0.5], ["O", "3e", 0.5, 0, 0], ["O", "6i", 0.1669, 0.8331, 0.6651]], "relaxed_in": "r²SCAN", "starting_structure": "a calculated one from the Alexandria database"}, "values": {"r²SCAN_gap_without_the_coupling_eV": 2.48, "r²SCAN_gap_with_the_coupling_eV": 2.37, "valence_top_at": "A", "conduction_bottom_at": "Γ", "valence_spin_splitting_meV": 0, "valence_spin_splitting_coefficient_α_eV_Å": 0, "conduction_split_off_energy_eV": 0.44, "conduction_spin_splitting_meV": 0, "conduction_spin_splitting_coefficient_α_eV_Å": 0}, "ground_state": {"method": "r²SCAN", "program": "dft", "energy_above_hull_meV_per_atom": 0, "magnetic_order": "none"}, "notes_on_the_results": {"notes": ["Without the coupling, the valence edge at A has three levels within 119 meV. With it, the second pair of levels there lies 109 meV lower than the first, and the third 130 meV lower. The closest fit to one threefold level has a split-off energy of 28 meV. That doesn't count as a value, since unrelated levels can fit so small an energy by chance.", "Without the coupling, the conduction edge at Γ has three levels within 126 meV. With it, the second pair of levels there lies 116 meV higher than the first, and the third 507 meV higher. That fits one threefold level which the crystal field has split, with a split-off energy of 438 meV, though the levels' orbitals weren't examined."]}, "run_times": {"this_property": ["r²SCAN+SOC single point with band energies (15 atoms, 72 k-points, with a search for the band edges): 54 s on 16 vCPUs (AMD EPYC)."]}}